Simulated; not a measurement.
{"formula": "LaPd2SbAs", "space_group": "P4/nmm", "property": "Bader charges", "method": {"name": "r²SCAN, with Bader's analysis of the density", "program": "our DFT code", "known_error": "In our tests on over 100 crystals, our DFT code's and VASP's mean charges of an element differed by 0.01 e in the median, and by about 0.3 e at most, in perchlorates, where our DFT code's match a calculation with all the electrons."}, "notes": ["Sites are numbered by element in the order of the structure's list, and are given only where an element's atoms differ by 0.05 e or more.", "A Bader charge is not an oxidation state: in a salt it's usually smaller, and in an alloy it also counts how the atoms share the space.", "Our own script averages the atoms' charges, and gives any maximum of the density on a bond between two like atoms of a non-metal or metalloid to those atoms.", "Electrons between the atoms, as in an electride, count as an atom's unless the density has a maximum there.", "The values leave out spin–orbit coupling."], "values": {"mean_charges_e": {"La": 1.63, "Pd": -0.56, "Sb": -0.15, "As": -0.37}, "charges_of_unlike_sites_e": {"Pd1": -0.6, "Pd2": -0.52}, "mean_basin_volumes_Å3": {"La": 22.6, "Pd": 20.0, "Sb": 24.6, "As": 19.7}}, "structure": {"origin_choice": 2, "cell": {"a": 4.594, "c": 10.114}, "sites": [["La", "2c", 0.25, 0.25, 0.2636], ["Pd", "2a", 0.75, 0.25, 0], ["Pd", "2c", 0.25, 0.25, 0.6038], ["Sb", "2c", 0.25, 0.25, 0.8643], ["As", "2b", 0.75, 0.25, 0.5]], "relaxed_in": "r²SCAN", "starting_structure": "a calculated one from the Open Quantum Materials Database"}, "ground_state": {"method": "r²SCAN", "program": "our DFT code", "energy_above_hull_meV_per_atom": 0, "magnetic_order": "none"}, "run_times": {"this_property": ["Our DFT code, r²SCAN single point with Bader charges (10 atoms, 432 k-points): 38 s on 4 vCPUs (AMD EPYC)."]}}